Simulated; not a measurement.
{"material": "an amorphous solid of 58.1% CaO, 27.1% Al₂O₃, 7.9% SiO₂, 6.9% MgO by moles", "nominal_atomic_percent": {"Al": 18.74, "Ca": 20.09, "Mg": 2.39, "O": 56.05, "Si": 2.73}, "how_its_cells_were_made": "The learned potential PET-MAD-S 1.6 cooled 6 melts of about 99 atoms (starting temperature 3300 to 3800 K) at 72 to 84 K/ps, with its pressure corrected to DFT's, to 45% of their starting temperature, and then to 300 K in a few ps. VASP, in r²SCAN+rVV10 without spin, then relaxed each glass's atoms and volume at 0 K. Springs kept the hot anions from pairing. So fast a quench leaves more disorder than a real glass has, and the composition may really crystallise or unmix.", "cells": 6, "density": {"method": "The volume that VASP's r²SCAN+rVV10 gave after the learned potential's quench.", "known_error": "It was 4% from the measured density (root mean square) in 45 oxide glasses and dense films.", "g_per_cm3": 2.91}, "thermal_conductivity": {"method": "Calculated by the harmonic theory of Allen and Feldman, in r²SCAN+rVV10 without spin, by our plane-wave PAW DFT code. That relaxed each cell's atoms again at its volume, to 0.003 eV/Å, and found its force constants by perturbation theory, at 500 eV and Γ. They were interpolated to 4×4×4 wavevectors, with the long-ranged forces of the Born charges. A mode's diffusivity sums its couplings to the others by the heat flux, and we gave that sum's delta function a Gaussian's standard deviation of 1.2 meV, which is four spacings of the lower half of the modes. The modes have Bose–Einstein statistics, and the structure is frozen at every temperature. Anharmonicity, the long free paths of sound waves, any electrons' heat and a film's interfaces are left out.", "known_error": "It usually reads low, and it failed its check on films. For about 55 bulk oxide glasses at room temperature, it gave a median 0.8 of the measured value, and 0.65 to 1.1 for eight in ten. About a quarter of those were measured as diffusivities, which we multiplied by our own heat capacities. For 19 oxide and nitride films the median was 0.8 too, but that range was 0.5 to 1.6, and it predicted the changes between one laboratory's films no better than assuming none. In–Zn and In–Ga–Zn oxides read 0.45 to 0.75, and no oxide of Hf or Zr could be checked. Other temperatures are nearly unchecked, and the cold values can be much lower still, as Si₃N₄'s was at 100 K.", "numerical_tests": "In tests on three to fourteen oxide cells each, other k-points, a higher cutoff or HSE06 moved the value at 300 K by under 2%. Twice the atoms moved Al₂O₃'s by 2%, and SiO₂'s by −1 ± 8%. VASP's force constants, with our own sum, agreed within 3% in two cells.", "cautions": ["Some of these results are doubtful; see the notes after them."], "at_300_k_w_per_m_k": 1.03, "its_standard_error_over_the_cells": 0.02, "by_cell_at_300_k_w_per_m_k": {"1": 1.01, "2": 0.987, "3": 1.09, "4": 1.02, "5": 1.06, "6": 1.01}, "thermal_diffusivity_at_300_k_mm2_per_s": 0.466, "by_temperature_w_per_m_k": {"100 K": 0.532, "150 K": 0.741, "200 K": 0.877, "250 K": 0.967, "300 K": 1.03, "400 K": 1.11, "500 K": 1.15, "600 K": 1.18}, "notes_on_the_results": {"cautions": ["In cells 1 and 6, some interpolated modes away from Γ are imaginary, and are left out."]}}, "minimum_thermal_conductivity": {"method": "Cahill and Pohl's formula, for comparison, with the speeds of sound from Voigt's averages of VASP's r²SCAN+rVV10 elastic constants. For those a learned potential proposed how the ions follow a strain.", "known_error": "For about 75 oxides and nitrides, the value at 300 K was a median 1.0 times the measured one, and 0.7 to 1.6 for eight in ten. Such cells' Young's moduli average about a fifth under the measured ones, so the speeds are probably a tenth low.", "longitudinal_and_transverse_speeds_km_per_s": [6.24, 3.25], "at_300_k_w_per_m_k": 1.1, "at_high_temperature_w_per_m_k": 1.3}, "thermodynamics": {"method": "Our harmonic sums over the same r²SCAN+rVV10 modes of our DFT code, at constant volume.", "known_error": "They weren't checked against measurements. They leave out anharmonicity, expansion, the glass transition and the configurational entropy.", "heat_capacity_j_per_g_k": {"100 K": 0.289, "150 K": 0.454, "200 K": 0.583, "250 K": 0.683, "300 K": 0.759, "400 K": 0.861, "500 K": 0.922, "600 K": 0.96}, "vibrational_entropy_at_300_k_j_per_k_and_mole_of_atoms": 17.5, "zero_point_energy_mev_per_atom": 77.2}, "vibrations": {"method": "Our sums over the same harmonic r²SCAN+rVV10 modes and Allen–Feldman diffusivities of our DFT code, with the cells pooled. A participation ratio is 1 where all atoms share a mode's energy equally.", "known_error": "They weren't checked against measurements. In four cells of various glasses, VASP's wavenumbers agreed within about 5 cm⁻¹ (root mean square). So small a cell describes the lowest band poorly, and overstates a localised mode's participation ratio.", "columns": ["per cent of the modes", "their mean diffusivity in mm²/s", "per cent of the conductivity at 300 K", "their mean participation ratio at Γ", "per cent of the infrared intensity at Γ, by the Born charges of every cell"], "by_wavenumber_per_cm": {"0 to 100": [5.7, 0.94, 16.0, 0.33, 1.3], "100 to 200": [16.9, 0.637, 30.9, 0.39, 5.2], "200 to 300": [17.6, 0.509, 24.0, 0.45, 9.7], "300 to 400": [15.5, 0.384, 14.3, 0.45, 13.0], "400 to 500": [12.2, 0.319, 8.1, 0.39, 13.5], "500 to 600": [7.8, 0.201, 2.8, 0.27, 7.5], "600 to 700": [6.7, 0.151, 1.4, 0.21, 10.4], "700 to 800": [7.2, 0.144, 1.2, 0.16, 16.6], "800 to 900": [6.3, 0.178, 1.0, 0.12, 14.4], "900 to 1000": [3.5, 0.128, 0.3, 0.08, 6.4], "1000 to 1100": [0.8, 0.065, 0.0, 0.04, 1.9]}}, "dielectric_response": {"method": "Perturbation theory in r²SCAN+rVV10 by our DFT code, on a shifted 2×2×2 mesh, with the ions' part from the harmonic modes at Γ. One soft mode can dominate that part in a cell, so these are medians over every cell.", "known_error": "These weren't themselves checked against measurements. In 356 oxide cells both constants were a median 2% above those of a method in VASP, whose static constant erred by about 25% against measured oxides. That one was 1.6 to 1.8 times too high for five of nine films with much La or Zr, and only 0.4 to 0.6 of the four highest measured constants, those of Nb₂O₅, SrTa₂O₆, LaLuO₃ and a bismuth borate.", "electronic_dielectric_constant": 2.86, "static_dielectric_constant": 10.7, "mean_born_charges_e": {"Al": 2.49, "Ca": 2.32, "Mg": 1.92, "O": -1.88, "Si": 2.91}}, "run_times": ["r²SCAN+rVV10 relaxation, perturbation theory with a field and Allen–Feldman sums in our DFT code, 6 runs (98 to 102 atoms): 441 to 570 s each on 16 vCPUs (AMD EPYC)."]}